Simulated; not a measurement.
{"formula": "HfZrSbP", "space_group": "P6_3mc", "property": "orbital make-up of the electronic states", "method": {"name": "r²SCAN, with Löwdin's projections of the states", "program": "our DFT code", "known_error": "In our tests on 61 crystals, our DFT code and VASP agreed within 0.05 eV on a centre and 1 point on a share nine times in ten, but another choice of orbitals often changes a share by 10 to 60% of itself, and typically moves a centre by 0.1 eV, or by 0.3 for an early metal's d and 0.7 for a metal's p."}, "notes": ["Our DFT code projects the states on free atoms' orbitals, made orthogonal by Löwdin's method, and our own script averages over energy, so counts and shares are approximate.", "A shell's centre is the mean energy of the middle 80% of its filled states, over all its element's atoms, and its marks are the means around their 10% and 90% points. Its count includes its share of the bonds, so a formally empty shell has one too.", "Energies are from the Fermi level, and states are counted down to −17 eV. A shell may have gaps between its marks, so its centre is a mean and needn't be a level. Weight in a distant band can pull a mark far out, and the centre too.", "Densities of states are of both spins, and are converged to about 5%, except beside narrow peaks and in dips. Those at the Fermi level are averaged over about 0.1 eV, so beside a steep edge they take in its tail.", "The rest of the states lies in shells that aren't named, such as most elements' outer s, or in no orbital, as between the atoms. Most metals' empty p shells aren't projected on, so their neighbours' counts and shares take in part of that weight.", "These states are calculated without spin–orbit coupling, which would split Hf 5d and Sb 5p."], "values": {"filled_shells": {"Hf 5d": {"electrons_per_atom": 3.2, "centre_eV": -3.07, "lower_mark_eV": null, "upper_mark_eV": -0.6}, "Zr 4d": {"electrons_per_atom": 3.2, "centre_eV": -2.77, "lower_mark_eV": null, "upper_mark_eV": -0.5}, "Sb 5s": {"electrons_per_atom": 1.5, "centre_eV": -9.81, "lower_mark_eV": -10.6, "upper_mark_eV": -7.7}, "Sb 5p": {"electrons_per_atom": 3.6, "centre_eV": -3.01, "lower_mark_eV": -5.1, "upper_mark_eV": -1.2}, "P 3p": {"electrons_per_atom": 3.7, "centre_eV": -4.3, "lower_mark_eV": -5.7, "upper_mark_eV": -2.9}}, "states_at_the_fermi_level_per_eV_per_atom": 0.23, "mean_states_per_eV_per_atom_in_ranges_from_the_fermi_level": {"−1.5 to 0 eV": 0.44, "−0.3 to 0 eV": 0.23, "0 to 0.3 eV": 0.22, "0 to 1.5 eV": 0.39}, "shares_at_the_fermi_level_percent": {"Zr 4d": 48, "Hf 5d": 40, "Sb 5p": 4, "P 3p": 2, "Sb 5s": 1, "the rest": 5}, "states_at_the_fermi_level_per_eV_per_atom_of_its_element": {"Hf 5d": 0.36, "Zr 4d": 0.44, "Sb 5s": 0.006, "Sb 5p": 0.037, "P 3p": 0.021}}, "structure": {"cell": {"a": 3.824, "c": 13.214}, "sites": [["Hf", "2b", "1/3", "2/3", 0], ["Zr", "2b", "1/3", "2/3", 0.2946], ["Sb", "2b", "1/3", "2/3", 0.6458], ["P", "2a", 0, 0, 0.3996]], "relaxed_in": "r²SCAN", "starting_structure": "a calculated one from the Open Quantum Materials Database"}, "ground_state": {"method": "r²SCAN", "program": "our DFT code", "energy_above_hull_meV_per_atom": 0, "magnetic_order": "none"}, "notes_on_the_results": {"notes": ["Part of Hf 5d lies far down, among the s bands, which pull its lower mark down to −8.3 eV, so that isn't given as a value.", "Part of Zr 4d lies far down, among the s bands, which pull its lower mark down to −7.4 eV, so that isn't given as a value.", "Within 1.5 eV of the Fermi level the density of states, per eV and atom and averaged over about 0.1 eV, is highest (0.67) at the upper end of that range. Within 1.5 eV of the Fermi level it is lowest (0.20) at −0.10 eV."]}, "run_times": {"this_property": ["Our DFT code, r²SCAN single point with density of states (8 atoms, 363 k-points, 2,000-point k-mesh for the density of states): 66 s on 4 vCPUs (AMD EPYC)."]}}